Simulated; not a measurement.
{"formula": "Mg6VH16", "space_group": "Fm-3m", "property": "plasma frequency and Fermi velocity", "method": {"name": "r²SCAN", "program": "The DFT code and BoltzTraP2 26.3.1", "known_error": "In our tests on 28 metals, its plasma frequencies missed the measured ones by 13% in the median and were mostly too high, most of all in the magnets Fe and FeSn, at 1.7 and 2.6 times the measured."}, "notes": ["BoltzTraP2 interpolated the bands from 60 irreducible k-points. The sums over the Fermi surface are at 300 K, without spin–orbit coupling, averaged over magnetic domains. The plasma frequency is Drude's, unscreened. All electrons are taken to have one mean free path λ, which isn't calculated. Correlations that make electrons heavier are left out.", "These are the figures of the magnetic order that is given, and can change much with that order.", "The remaining notes are on the crystal's structure and ground state.", "r²SCAN can give a metal moments that are too large, or that the real one lacks, and can choose the wrong order."], "structure": {"cell": {"a": 9.347}, "sites": [["Mg", "24d", 0, 0.25, 0.25], ["V", "4a", 0, 0, 0], ["H", "32f", 0.1099, 0.1099, 0.1099], ["H", "32f", 0.3565, 0.3565, 0.3565]], "relaxed_in": "r²SCAN", "starting_structure": "a calculated one from the Materials Project"}, "values": {"plasma_frequency_eV": 1.34, "rms_fermi_velocity_1e5_m_per_s": 3.55, "resistivity_times_mean_free_path_1e-16_ohm_m2": 102}, "ground_state": {"method": "r²SCAN", "program": "dft", "energy_above_hull_meV_per_atom": 88, "magnetic_order": "antiferromagnetic"}, "notes_on_the_results": {"notes": ["On their own k-mesh, these sums have 0.048 states per eV and atom at the Fermi level.", "The remaining notes are on the crystal's structure and ground state.", "The ground state's Fermi level lies about 0.7 eV above a gap of about 0.4 eV, with 2 electrons between them for every 46 atoms, and about 1.9 eV below a gap of about 0.6 eV, with 6 holes between them for every 46 atoms."]}, "run_times": {"this_property": ["r²SCAN single point with band energies, 3 runs (46 atoms, 490 k-points, spin-polarised): from 33 s (bands at 30 k-points) to 56 s (bands at 320 k-points) on 16 vCPUs (AMD EPYC), summing to 2.3 min.", "BoltzTraP2, band interpolation and Boltzmann transport, 2 runs (46 atoms, 4 bands): 3 s (30 irreducible k-points) and 3 s (60 irreducible k-points) on 4 vCPUs (AMD EPYC).", "Together these used 37 vCPU-minutes."]}}